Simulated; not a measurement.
{"formula": "YCuO3", "space_group": "Pbcm", "property": "quasiparticle band gap", "method": {"name": "G₀W₀ from r²SCAN with the DFT code's correction for the incomplete basis, without phonons or spin–orbit coupling, but for the values that name the coupling", "program": "The DFT code, with the basis correction from", "known_error": "In our tests on 40 compounds of Cu, G₀W₀ from r²SCAN with the basis correction and the self-energy's diagonal alone missed 26 measured band gaps by 0.3 eV on average (by 14% in the median) and by 0.8 at worst, and was too wide in 6 and too narrow in 20. It lay from 0.19 eV below to 0.78 eV above the 14 measured optical gaps, which excitons can lower, and differed from them by 7% in the median. Spin–orbit coupling was included in those tests."}, "notes": ["For the gap with spin–orbit coupling, each band edge is moved as the coupling moves it in r²SCAN.", "Excitons absorb light below this gap: by some tens of meV in a covalent semiconductor, by up to several tenths of an eV in an oxide, and by 1 to 4 eV where molecular ions or separate groups, such as NO₂⁻ or VO₄³⁻, hold them.", "Coordinates of k are in the reciprocal axes of the conventional cell."], "caution": "The crystal's structure or ground state is in some doubt; see the notes after the results.", "structure": {"cell": {"a": 3.749, "b": 12.207, "c": 5.274}, "sites": [["Y", "4d", 0.2442, 0.0823, 0.25], ["Cu", "4d", 0.4153, 0.8266, 0.25], ["O", "4c", 0.3449, 0.25, 0], ["O", "8e", 0.2454, 0.5814, 0.5114]], "relaxed_in": "r²SCAN", "starting_structure": "a calculated one from the Alexandria database"}, "values": {"band_gap_eV": 2.3, "gap_type": "indirect", "valence_top_at": "near k = (0.33, 0, 0)", "conduction_bottom_at": "near k = (0, 0.32, 0.41)", "least_direct_gap_eV": 2.57, "least_direct_gap_at": "near k = (0.33, 0, 0)", "numerical_error_eV": 0.25, "quasiparticle_weight_at_valence_top": 0.7, "quasiparticle_weight_at_conduction_bottom": 0.68, "gap_between_the_same_states_in_r²SCAN_eV": 1.34, "gap_between_the_same_states_with_bare_exchange_eV": 10.2, "band_gap_with_spin_orbit_eV": 2.3, "least_direct_gap_with_spin_orbit_eV": 2.56}, "ground_state": {"method": "r²SCAN", "program": "dft", "energy_above_hull_meV_per_atom": 8, "band_gap_eV": 1.33, "magnetic_order": "none"}, "notes_on_the_results": {"notes": ["On 64 k-points, with the screening and the empty bands cut off at 100 eV, G₀W₀'s gap is an unconverged 2.48 eV between the final edge states. Extrapolating the mesh, from 30 and 64 points, changes that by +0.01 eV. The DFT code's own correction for the incomplete basis, taken from two further runs on that finer mesh, one without it and one with it and with the program's own choice of bands and screening cutoff, changes it by −0.19 eV. An edge lies between the mesh's points, where the correction is interpolated. The numerical error is about ±0.25 eV, mostly from the basis. The basis's share of that error isn't measured for this crystal, but is taken as 40% of the correction, and at least 0.25 eV.", "The compact d levels of Cu converge very slowly with the basis in GW, so where they form a band edge, the gap rests on the DFT code's correction for that basis, and may be off by a few tenths of an eV.", "Spin–orbit coupling changes r²SCAN's gap by under 0.02 eV.", "As is usual, this G₀W₀ takes only the self-energy's diagonal, and linearises the quasiparticle equation. The weights Z are from the runs without the basis correction.", "The DFT code gives the quasiparticle levels and their correction for the basis, and our own scripts extrapolate them in k-points and interpolate them onto a denser mesh of k-points.", "The remaining notes are on the crystal's structure and ground state.", "Only estimates put some other structures of this formula higher, so one may still be lower. They rest partly on a stored DFT result in the DFT code's r²SCAN+rVV10, shifted by a fit to the scale of the DFT code's r²SCAN, and partly on structures that a learned potential relaxed, and DFT didn't."]}, "run_times": {"this_property": ["G₀W₀@r²SCAN quasiparticle energies with their ground state (20 atoms, 30 k-points, 644 bands, 100 eV screening cutoff): 36 s on 16 vCPUs (AMD EPYC).", "G₀W₀@r²SCAN quasiparticle energies with their ground state (20 atoms, 64 k-points, 644 bands, 100 eV screening cutoff): 43 s on 60 vCPUs (Intel Xeon).", "r²SCAN single point with band energies, 2 runs (20 atoms, 40 k-points): 12 s (bands at 4 k-points) and 17 s (bands at 21 k-points) on 4 vCPUs (AMD EPYC).", "G₀W₀@r²SCAN quasiparticle energies without the basis correction, with their ground state (20 atoms, 64 k-points, 644 bands, 100 eV screening cutoff): 11 min on 4 vCPUs (Intel Xeon).", "G₀W₀@r²SCAN quasiparticle energies with the basis correction, with their ground state (20 atoms, 64 k-points, 434 bands, 100 eV screening cutoff): 12 min on 4 vCPUs (Intel Xeon).", "r²SCAN+SOC single point with band energies (20 atoms, 40 k-points, with a search for the band edges over many further k-points): 24 s on 16 vCPUs (AMD EPYC).", "Together these used 2.5 vCPU-hours."]}}